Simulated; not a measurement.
{"formula": "CoCO3", "space_group": "R-3c", "property": "relaxed structure and ground state", "method": {"name": "PBE", "program": "dft", "in_general": "The crystal is relaxed with density functional theory in a plane-wave PAW code, using PBE, a GGA functional, with spin. DFT starts from a learned potential's guess (PET-MAD or PET-OMat) where that lies near the starting structure, and from the starting structure too where the guess goes far. A few collinear magnetic orders are tried wherever a moment survives, and the relaxation keeps the starting symmetry unless such an order lowers it. All this is at 0 K, for perfectly ordered crystals, without zero-point energy, spin–orbit coupling, a Hubbard U or long-range dispersion forces."}, "values": {"volume_Å3_per_atom": 9.55, "density_g_per_cm3": 4.14, "formation_energy_eV_per_atom": -1.086, "band_gap_eV": 0.51, "least_direct_gap_eV": 0.64, "magnetic_order": "antiferromagnetic", "net_spin_moment_μB_per_formula_unit": 0.0, "largest_atomic_spin_moment_μB": 2.49}, "structure": {"cell": {"a": 4.69, "c": 15.039}, "sites": [["Co", "6b", 0, 0, 0], ["C", "6a", 0, 0, 0.25], ["O", "18e", 0.2762, 0, 0.25]], "relaxed_in": "PBE", "starting_structure": "a measured one from the Crystallography Open Database", "before_relaxation": {"space_group": "R-3c", "cell": {"a": 4.662, "c": 14.963}, "sites": [["Co", "6b", 0, 0, 0], ["C", "6a", 0, 0, 0.25], ["O", "18e", 0.2766, 0, 0.25]]}}, "measured": ["Measured at an unlisted temperature: a = 4.662 Å and c = 14.963 Å (Pertlik, Acta Crystallographica C, 1986; COD 9007713). The relaxed volume is 1.7% larger. In the measured cell, the relaxed fractional coordinates put every atom within 0.01 Å of its measured place."], "notes_on_the_results": {"notes": ["Relaxed CoCO₃: space group R-3c, 10 atoms in the primitive cell, 9.55 Å³ per atom, 4.14 g/cm³", "Neighbours: Co has 6 O at 2.12 Å [CoO₆ octahedron]. C has 3 O at 1.30 Å. O has 1 C at 1.30 Å and 2 Co at 2.12 Å. The shortest Co–Co distance is 3.69 Å.", "Formation energy: −1.086 eV per atom, from ferromagnetic hcp Co (space group P6_3/mmc), graphite (space group P6_3/mmc) and O₂ molecules.", "Magnetism: antiferromagnetic, with no net moment. Spins are opposed in all of the Co–Co pairs at 3.69 Å and in none at 4.69 Å. The spins form alternating (001) layers, 2.5 Å apart. The moments within atomic spheres, whose radii are about 0.4 of each atom's shortest bond and so grow with it, are Co ±2.49 μB.", "This is the lowest state found from seven collinear starts. On the structure relaxed from parallel spins, rougher runs with fewer k-points give the states these energies in meV per Co, by the share of Co–Co pairs that are opposed: this order (all at 3.69 Å and none at 4.69 Å), −22; 1/3 at 3.69 Å and 2/3 at 4.69 Å, −13.0; half at 3.69 Å and 2/3 at 4.69 Å, −12.8; 2/3 at 3.69 Å and 2/3 at 4.69 Å, −12.6; parallel, 0. With the full k-points, and relaxed only where that promised a gain, this state lies 22 meV per Co below parallel spins. Relaxing this order promised next to no gain, so its structure is the one to which the parallel start relaxed. The list leaves out further states, from −11.2 up.", "Band gap (PBE): 0.51 eV, indirect, from the zone-boundary point k = (0, 0.5, 1) to the zone-boundary point k = (0, 0, 1.5). The least direct gap is 0.64 eV, at the zone-boundary point k = (0, 0, 1.5). Here k is in the reciprocal axes of the conventional cell."]}, "run_times": {"this_calculation": ["PBE single point, 12 runs: from 2 s (10 atoms, 162 k-points, light settings) to 33 s (20 atoms, 100 k-points, spin-polarised, light settings) on 4 vCPUs, summing to 3.0 min.", "PBE relaxation (10 atoms, 200 k-points, spin-polarised, 5 steps): 53 s on 4 vCPUs (Intel Xeon).", "PBE single point with band energies (10 atoms, 448 k-points, bands at 271 k-points, spin-polarised): 7 s on 16 vCPUs (AMD EPYC).", "PBE single point with band energies (10 atoms, 448 k-points, bands at 22 k-points, spin-polarised): 17 s on 4 vCPUs (AMD EPYC).", "Together these used 19 vCPU-minutes."]}}